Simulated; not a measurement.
{"formula": "Cs5SbO", "space_group": "Immm", "property": "band gap", "method": {"name": "HSE06, without phonons or spin–orbit coupling, but for the values that name the coupling", "program": "dft", "known_error": "In our tests on 27 semiconductors to which it gave under 1 eV, HSE06 missed the measured gap by 0.2 eV on average."}, "notes": ["The change that spin–orbit coupling makes to the gap is from HSE06 made self-consistent with it.", "In our tests on 16 gaps under 4 eV, HSE06 with the coupling was 0.2 eV narrower than measured on average, and it can be 1 eV narrower in an ionic crystal.", "Coordinates of k are in the reciprocal axes of the conventional cell."], "caution": "The crystal's structure or ground state is in some doubt; see the notes after the results.", "structure": {"cell": {"a": 6.262, "b": 8.028, "c": 11.598}, "sites": [["Cs", "2a", 0, 0, 0], ["Cs", "8l", 0, 0.2478, 0.3445], ["Sb", "2d", 0.5, 0, 0.5], ["O", "2b", 0, 0.5, 0.5]], "relaxed_in": "r²SCAN+rVV10", "starting_structure": "a calculated one from the Alexandria database"}, "values": {"band_gap_eV": 0.95, "gap_type": "indirect, but nearly direct", "valence_top_at": "zone-boundary point k = (0.5, 0, 0.5)", "conduction_bottom_at": "Γ", "least_direct_gap_eV": 0.97, "least_direct_gap_at": "Γ", "band_gap_with_spin_orbit_eV": 0.89, "least_direct_gap_with_spin_orbit_eV": 0.91}, "ground_state": {"method": "r²SCAN+rVV10", "program": "dft", "energy_above_hull_meV_per_atom": 14, "band_gap_eV": 0.67, "band_gap_with_spin_orbit_eV": 0.63, "magnetic_order": "none"}, "notes_on_the_results": {"notes": ["The remaining notes are on the crystal's structure and ground state.", "The crystal's strongest bonds, judged by their lengths, formed layers before its relaxation, and now form a three-dimensional network."]}, "run_times": {"this_property": ["HSE06 single point with band energies, 2 runs (7 atoms): 10 s (16 k-points, bands at 1 k-point) and 28 s (75 k-points, bands at 6 k-points) on 16 vCPUs (AMD EPYC).", "HSE06+SOC single point with band energies (7 atoms, 16 k-points, bands at 1 k-point): 60 s on 16 vCPUs (AMD EPYC).", "Together these used 26 vCPU-minutes."]}}